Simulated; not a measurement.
{"material": "amorphous SiO₂/largely crystalline HfO₂ with an oxide layer of 75% Sr and 25% Ca", "family": "dipole layers between amorphous silica and largely crystalline hafnia", "design": {"dopant": "Sr", "codopant": "Ca", "share": 25}, "added_cations_1e14_per_cm2": {"Ca": 1.81, "Sr": 5.44}, "method": "Learned potentials made this structure. NEP89 quenched the two films, and PET-MAD relaxed them, and then, with every mass set to 25 u, melted the middle of the stack at 5000 K, held it at 3200 K for 4.5 ps, cooled it to 1400 K in 9 ps and then to 100 K, and relaxed it. r²SCAN at 500 eV (PAW, Γ point, dipole correction) then relaxed it for up to 12 steps, towards 0.12 eV/Å. Atoms tagged 0 stayed where the potentials put them, and those tagged 2 moved as one body. The undoped stacks' and crystalline oxides' values were calculated beforehand in the DFT code, with the same PAW files. A threshold shift is the vacuum step of a blank, which is the same stack with a layer of HfO₂, less this stack's.", "check_against_measurements": "This method missed its check: for six elements, differences between mean shifts were 0.32 V off, where 0.25 was allowed and predicting no change gives 0.44. That supports a large change's direction, and not its size. The other quantities are unchecked. No measured shift was compared for Ca. Measured with Sr alone, in other stacks: the most negative of five caps of unknown dose (Kirsch et al., Applied Physics Letters, 2008), whose shifts were 0.25 to 0.6 V in size (Sivasubramani et al., VLSI Symposium 2007).", "limits": "There is no silicon channel, gate metal or fixed charge, and the layer was put at the interface by hand. The potentials have no explicit long-range electrostatics. PET-MAD's energies favour large dipoles more than r²SCAN's do, so it probably exaggerates differences between layers. The slab's free faces can set its gap. The melt's height is fixed by an assumed volume for each oxide, which the added thickness mostly repeats.", "note": "This is one small glass. Its step scatters from glass to glass by 0.6 to 1.2 V, depending on the layer, so only the mean of many is a prediction. A state's shares are as the DFT code divides it among the atoms, and another division would give other shares.", "zero_of_the_shifts": "The blank only adds HfO₂ to HfO₂, which should shift nothing, yet its vacuum step lies 0.26 ± 0.05 V from that of the stack with no layer, for an unknown cause. So the zero of these shifts is unsure by about that much, and those from the blank were mostly more negative than the measured ones.", "threshold_shift_of_all_cells_V": {"mean": -1.085, "standard_error": 0.088, "cells": 127, "mean_from_the_stack_with_no_layer": -0.816}, "r2SCAN": {"vacuum_step_hafnia_less_silica_eV": 0.249, "slab_gap_eV": 3.525, "highest_filled_state_shares": {"O": 0.95, "Si": 0.0, "Hf": 0.05, "Sr": 0.0, "Ca": 0.0}, "lowest_empty_state_shares": {"O": 0.65, "Si": 0.22, "Hf": 0.0, "Sr": 0.11, "Ca": 0.01}, "threshold_shift_V": -1.842, "largest_force_left_eV_per_angstrom": 0.111, "dopants": {"Ca": {"effective_coordination_number": 4.82, "oxygen_bond_angstrom": 2.308, "share_of_its_oxygens_on_Si": 0.56, "share_of_its_oxygens_on_Hf": 0.44}, "Sr": {"effective_coordination_number": 5.19, "oxygen_bond_angstrom": 2.541, "share_of_its_oxygens_on_Si": 0.38, "share_of_its_oxygens_on_Hf": 0.62}}, "Si_O_Si_bridges": 45, "oxygens_on_one_Si": 6, "O_O_bonds": 0}, "structure_from_the_learned_potentials": {"cell_angstrom": [10.5, 10.5, 29.0], "elements": "O O O Si O Si O Si O O O Si Si O Si O Si O O Si O O O Si Si O O O Si Si O Si O Si O Si O Si O Si O O Si O Si O O O O Si O O O O O O O O O O Si O Si O Si O O O O O Si O O O O O Hf O Hf Hf Hf Hf O O O O Hf O O Hf O O Hf O O Hf O O Hf O O O Hf O O O O Hf O Hf Hf O O O Hf O Hf O Hf O Hf O O Hf O O O O O O O O O O Hf Hf O Hf O Hf O O Hf O O Sr Sr O O O O Ca O Sr Sr O Sr Sr O Ca", "tags": "0001011001011100000101101101110001101010100110110100101011000011010100011111211122112121222222122211211121212212221112121112222121121121221221121111111111111111", "positions_angstrom": [[5.747, 2.725, 7.64], [1.735, 3.892, 5.671], [0.318, 4.396, 7.818], [6.467, 2.877, 9.104], [6.294, 5.914, 7.5], [4.846, 4.094, 11.437], [1.098, 3.788, 10.207], [0.259, 4.372, 6.19], [9.318, 0.576, 5.41], [7.71, 5.658, 12.348], [5.131, 6.697, 5.404], [9.344, 8.867, 10.86], [0.388, 5.001, 9.362], [2.518, 1.501, 11.152], [8.843, 1.992, 6.07], [10.344, 5.91, 5.787], [7.461, 5.685, 8.602], [9.013, 8.357, 6.049], [1.593, 8.544, 7.774], [6.741, 8.051, 10.269], [6.5, 4.325, 5.449], [5.521, 8.997, 9.779], [1.057, 10.376, 13.148], [5.953, 2.95, 6.051], [1.437, 8.027, 9.304], [6.483, 7.979, 11.873], [3.918, 0.04, 8.636], [9.562, 5.407, 10.286], [9.297, 5.939, 11.867], [4.126, 8.934, 8.959], [9.634, 3.344, 5.58], [9.035, 6.769, 6.251], [1.346, 0.962, 8.442], [1.964, 3.062, 11.347], [5.493, 3.208, 12.596], [6.416, 5.857, 5.871], [0.286, 8.858, 10.095], [2.049, 9.017, 6.291], [7.148, 1.595, 9.918], [10.226, 0.905, 8.473], [6.837, 6.509, 9.824], [4.352, 7.884, 7.743], [3.193, 3.701, 6.399], [1.229, 6.414, 9.33], [6.29, 6.496, 12.555], [0.735, 9.336, 5.434], [2.913, 8.417, 9.92], [5.185, 5.654, 11.652], [9.304, 1.963, 7.639], [8.527, 1.277, 10.984], [8.743, 6.346, 7.824], [9.842, 10.011, 7.746], [10.2, 5.242, 12.937], [4.4, 3.028, 5.486], [8.15, 8.636, 9.766], [3.531, 5.275, 6.88], [5.195, 3.357, 10.025], [3.218, 4.064, 11.62], [7.236, 1.981, 5.735], [2.794, 10.474, 6.398], [9.833, 9.723, 6.146], [7.792, 6.409, 5.296], [2.028, 1.051, 12.808], [1.295, 2.632, 12.804], [3.943, 6.858, 6.506], [9.816, 1.289, 9.985], [7.516, 4.09, 8.919], [9.42, 7.598, 11.881], [2.828, 7.73, 5.693], [3.059, 2.506, 7.521], [2.815, 0.906, 7.751], [8.725, 10.217, 11.553], [4.05, 8.321, 18.168], [2.392, 3.689, 15.648], [9.268, 7.936, 19.985], [7.844, 0.057, 18.52], [0.491, 5.587, 23.274], [2.28, 5.796, 18.848], [9.213, 4.098, 17.368], [0.579, 1.751, 19.447], [2.242, 8.251, 22.169], [7.49, 5.588, 23.274], [5.605, 10.114, 16.582], [8.925, 3.284, 15.53], [7.492, 6.84, 21.69], [2.366, 9.568, 16.325], [9.24, 8.251, 22.172], [5.786, 2.931, 20.133], [7.489, 4.116, 21.886], [5.738, 3.0, 22.176], [0.49, 9.366, 21.886], [9.239, 4.44, 23.701], [7.492, 0.335, 23.28], [7.488, 1.589, 21.698], [2.714, 0.668, 18.662], [0.49, 0.334, 23.28], [5.745, 9.688, 23.701], [2.24, 4.438, 23.703], [2.207, 5.333, 16.74], [2.218, 2.819, 20.09], [7.493, 9.368, 21.882], [5.767, 8.027, 20.058], [7.521, 6.484, 19.328], [7.531, 5.365, 17.553], [5.735, 1.632, 23.652], [7.465, 8.016, 18.022], [2.239, 6.88, 23.641], [0.463, 6.67, 19.554], [5.74, 6.883, 23.643], [3.989, 5.587, 23.272], [5.782, 4.235, 17.345], [3.987, 4.114, 21.883], [9.238, 9.686, 23.704], [9.242, 1.63, 23.652], [2.097, 9.31, 18.241], [4.374, 2.859, 17.859], [5.944, 9.418, 18.395], [2.238, 1.628, 23.654], [9.281, 9.13, 18.067], [5.738, 4.442, 23.698], [4.021, 1.945, 19.553], [5.627, 5.583, 19.265], [0.27, 10.34, 18.858], [2.238, 2.997, 22.178], [0.49, 6.839, 21.688], [3.991, 6.84, 21.688], [2.243, 9.685, 23.699], [5.519, 0.491, 19.515], [9.243, 6.881, 23.646], [9.226, 2.43, 20.091], [0.172, 5.231, 16.603], [0.49, 1.587, 21.696], [0.118, 2.718, 17.855], [2.207, 8.078, 20.056], [9.238, 2.999, 22.177], [4.05, 6.791, 19.528], [3.987, 1.588, 21.696], [5.743, 8.251, 22.169], [7.454, 2.785, 17.907], [3.992, 0.335, 23.279], [3.995, 9.367, 21.885], [9.411, 5.423, 19.266], [7.348, 1.731, 19.587], [0.49, 4.114, 21.886], [0.507, 7.891, 17.921], [4.99, 0.958, 11.634], [0.655, 8.64, 14.877], [2.341, 6.666, 15.319], [9.33, 9.631, 16.209], [5.758, 6.567, 14.034], [3.463, 1.026, 13.544], [0.365, 3.904, 14.564], [5.941, 3.486, 15.521], [3.515, 1.335, 16.093], [4.165, 4.636, 14.336], [4.352, 5.581, 16.798], [4.398, 7.944, 15.711], [7.742, 1.066, 16.139], [8.321, 2.218, 12.219], [7.524, 3.674, 13.762]]}, "structure_after_r2SCAN": {"cell_angstrom": [10.5, 10.5, 29.0], "elements": "O O O Si O Si O Si O O O Si Si O Si O Si O O Si O O O Si Si O O O Si Si O Si O Si O Si O Si O Si O O Si O Si O O O O Si O O O O O O O O O O Si O Si O Si O O O O O Si O O O O O Hf O Hf Hf Hf Hf O O O O Hf O O Hf O O Hf O O Hf O O Hf O O O Hf O O O O Hf O Hf Hf O O O Hf O Hf O Hf O Hf O O Hf O O O O O O O O O O Hf Hf O Hf O Hf O O Hf O O Sr Sr O O O O Ca O Sr Sr O Sr Sr O Ca", "tags": "0001011001011100000101101101110001101010100110110100101011000011010100011111211122112121222222122211211121212212221112121112222121121121221221121111111111111111", "positions_angstrom": [[5.747, 2.725, 7.64], [1.735, 3.892, 5.671], [0.318, 4.396, 7.818], [6.484, 2.865, 9.099], [6.294, 5.914, 7.5], [4.889, 4.107, 11.419], [1.181, 3.758, 10.156], [0.259, 4.372, 6.19], [9.318, 0.576, 5.41], [7.798, 5.618, 12.261], [5.131, 6.697, 5.404], [9.389, 8.83, 10.841], [0.452, 4.981, 9.357], [2.682, 1.487, 11.05], [8.843, 1.992, 6.07], [10.344, 5.91, 5.787], [7.461, 5.685, 8.602], [9.013, 8.357, 6.049], [1.593, 8.544, 7.774], [6.779, 8.052, 10.259], [6.5, 4.325, 5.449], [5.561, 8.996, 9.761], [1.183, 10.226, 12.893], [5.953, 2.95, 6.051], [1.481, 8.01, 9.303], [6.556, 7.964, 11.865], [3.918, 0.04, 8.636], [9.62, 5.379, 10.251], [9.382, 5.903, 11.832], [4.153, 8.942, 8.961], [9.634, 3.344, 5.58], [9.035, 6.769, 6.251], [1.346, 0.962, 8.442], [2.062, 3.014, 11.284], [5.56, 3.244, 12.572], [6.416, 5.857, 5.871], [0.321, 8.84, 10.069], [2.049, 9.017, 6.291], [7.178, 1.564, 9.858], [10.226, 0.905, 8.473], [6.843, 6.512, 9.81], [4.352, 7.884, 7.743], [3.193, 3.701, 6.399], [1.294, 6.394, 9.311], [6.392, 6.457, 12.514], [0.735, 9.336, 5.434], [2.951, 8.4, 9.916], [5.234, 5.669, 11.624], [9.304, 1.963, 7.639], [8.527, 1.229, 10.964], [8.743, 6.346, 7.824], [9.842, 10.011, 7.746], [10.32, 5.21, 12.868], [4.4, 3.028, 5.486], [8.195, 8.605, 9.739], [3.531, 5.275, 6.88], [5.225, 3.35, 10.014], [3.263, 4.067, 11.596], [7.236, 1.981, 5.735], [2.794, 10.474, 6.398], [9.833, 9.723, 6.146], [7.792, 6.409, 5.296], [2.131, 0.943, 12.656], [1.363, 2.508, 12.694], [3.943, 6.858, 6.506], [9.826, 1.282, 9.984], [7.516, 4.09, 8.919], [9.485, 7.56, 11.848], [2.828, 7.73, 5.693], [3.059, 2.506, 7.521], [2.815, 0.906, 7.751], [8.753, 10.174, 11.523], [4.262, 8.189, 18.014], [2.544, 3.556, 15.544], [9.476, 7.786, 19.805], [8.064, -0.1, 18.339], [0.706, 5.413, 23.096], [2.465, 5.63, 18.724], [9.4, 3.941, 17.287], [0.79, 1.596, 19.28], [2.457, 8.077, 21.992], [7.705, 5.414, 23.096], [5.821, 9.967, 16.405], [9.098, 3.177, 15.405], [7.706, 6.666, 21.513], [2.565, 9.418, 16.164], [9.455, 8.077, 21.995], [5.999, 2.767, 19.944], [7.703, 3.942, 21.709], [5.952, 2.826, 21.998], [0.704, 9.192, 21.709], [9.454, 4.266, 23.524], [7.706, 0.161, 23.102], [7.703, 1.415, 21.521], [2.925, 0.509, 18.488], [0.705, 0.16, 23.103], [5.96, 9.514, 23.524], [2.455, 4.264, 23.526], [2.358, 5.189, 16.641], [2.429, 2.654, 19.913], [7.708, 9.194, 21.705], [5.996, 7.861, 19.868], [7.722, 6.351, 19.193], [7.723, 5.21, 17.433], [5.95, 1.458, 23.475], [7.688, 7.858, 17.843], [2.453, 6.706, 23.464], [0.663, 6.52, 19.403], [5.955, 6.709, 23.466], [4.204, 5.413, 23.094], [5.962, 4.092, 17.281], [4.202, 3.94, 21.706], [9.453, 9.512, 23.527], [9.456, 1.456, 23.475], [2.299, 9.157, 18.088], [4.544, 2.708, 17.71], [6.172, 9.262, 18.217], [2.452, 1.454, 23.477], [9.497, 8.973, 17.899], [5.952, 4.268, 23.52], [4.229, 1.769, 19.4], [5.833, 5.419, 19.153], [0.482, 10.183, 18.694], [2.453, 2.823, 22.001], [0.705, 6.665, 21.511], [4.205, 6.666, 21.511], [2.457, 9.511, 23.522], [5.737, 0.326, 19.334], [9.457, 6.707, 23.468], [9.435, 2.292, 19.897], [0.336, 5.099, 16.484], [0.705, 1.413, 21.519], [0.332, 2.541, 17.668], [2.419, 7.925, 19.875], [9.453, 2.825, 22.0], [4.258, 6.635, 19.36], [4.202, 1.414, 21.519], [5.958, 8.077, 21.992], [7.644, 2.622, 17.736], [4.207, 0.161, 23.102], [4.21, 9.193, 21.708], [9.621, 5.269, 19.12], [7.557, 1.562, 19.419], [0.705, 3.94, 21.709], [0.724, 7.736, 17.743], [5.198, 0.995, 11.756], [0.863, 8.467, 14.756], [2.528, 6.481, 15.173], [9.554, 9.49, 16.042], [5.938, 6.475, 14.012], [3.536, 0.928, 13.452], [0.519, 3.826, 14.484], [6.09, 3.399, 15.423], [3.663, 1.213, 15.99], [4.3, 4.594, 14.313], [4.51, 5.46, 16.743], [4.554, 7.847, 15.592], [7.977, 0.909, 15.963], [8.221, 2.118, 12.213], [7.622, 3.688, 13.787]]}, "run_times": ["melt and quench of 2 cells with the learned potential PET-MAD, 64 runs (160 atoms): 2,532 to 5,174 s each on 4 vCPUs (AMD EPYC, Intel Xeon).", "r²SCAN relaxation, 127 runs (160 atoms): 103 to 1,049 s each on 16 vCPUs (AMD EPYC, Intel Xeon).", "HSE06 single point, 4 runs (160 atoms): 415 to 643 s each on 16 vCPUs (AMD EPYC)."]}